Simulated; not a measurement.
{"formula": "Li2AgIn8", "space_group": "P4/mmm", "property": "electric field gradients and quadrupole couplings", "method": {"name": "r²SCAN", "program": "dft", "known_error": "In our tests on 74 crystals, 83 quadrupole couplings of various elements lay typically 10% from the measured ones, and within 25% four times in five, though small ones can be far off."}, "notes": ["The gradients are for atoms at rest. Vzz is the tensor's principal value of largest size. A coupling is the size of eQVzz/h, for the isotope's tabulated quadrupole moment Q (Stone, IAEA, INDC(NDS)-0833, 2021). A site's number counts its element's sites in the structure's order.", "Spin–orbit coupling is left out, which can move the gradients at and beside In. In our tests it moved some heavy elements' by next to nothing, and Bi's in Bi₂Se₃ by over half."], "caution": "Some of these results are doubtful; see the notes after them.", "values": {"sites": {"Li": {"Vzz_1e21_V_per_m2": 0.01}, "Ag": {"Vzz_1e21_V_per_m2": null}, "In1": {"Vzz_1e21_V_per_m2": -2.14, "asymmetry": 0.56, "Vzz_axis": "at right angles to c", "isotope": "115In", "quadrupole_coupling_size_MHz": 40.0, "highest_NQR_line_MHz": 6.49}, "In2": {"Vzz_1e21_V_per_m2": 0.95, "asymmetry": 0.0, "Vzz_axis": "along c", "isotope": "115In", "quadrupole_coupling_size_MHz": 17.6, "highest_NQR_line_MHz": 2.94}, "In3": {"Vzz_1e21_V_per_m2": 5.81, "asymmetry": 0.61, "Vzz_axis": "at right angles to c", "isotope": "115In", "quadrupole_coupling_size_MHz": 108, "highest_NQR_line_MHz": 17.5}}}, "structure": {"cell": {"a": 4.645, "c": 11.969}, "sites": [["Li", "2g", 0, 0, 0.3227], ["Ag", "1a", 0, 0, 0], ["In", "2e", 0, 0.5, 0.5], ["In", "2h", 0.5, 0.5, 0.3136], ["In", "4i", 0, 0.5, 0.1395]], "relaxed_in": "r²SCAN", "starting_structure": "a calculated one from the Alexandria database"}, "ground_state": {"method": "r²SCAN", "program": "dft", "energy_above_hull_meV_per_atom": 20, "magnetic_order": "none"}, "notes_on_the_results": {"notes": ["In 10²¹ V/m², Vzz comes out as +0.91 (asymmetry 0.00) at Ag. That isn't given as a value, since it changes much with the k-points.", "At In1, a coarser mesh of k-points changes the gradient by 10%.", "At In2, a coarser mesh of k-points changes the gradient by 12%.", "At In3, a coarser mesh of k-points changes the gradient by 7%.", "By Löwdin's projections, In1's p orbital along the axis of Vzz holds 0.72 electrons, and the two across it 0.64 each on average; In2's p orbital along the axis of Vzz holds 0.65 electrons, and the two across it 0.73 each on average; In3's p orbital along the axis of Vzz holds 0.58 electrons, and the two across it 0.72 each on average. These counts move charge from anions to cations, so they compare only between sites with like neighbours, and to about 0.03 electron. In our tests an imbalance of under 0.2 electron followed the gradient poorly.", "At Li, a coarser mesh of k-points may change the gradient by up to a quarter, or by 0.04 × 10²¹ V/m² where it is small.", "At Li the asymmetry comes out as 0.00, and 7Li's coupling and highest NQR line as 0.014 and 0.007 MHz. Only Vzz is given as a value, and it shows only that the gradient is near zero, since in a metal so small a one may be mostly the k-mesh's noise."]}, "run_times": {"this_property": ["r²SCAN single point with electric field gradients (11 atoms, 726 k-points): 10 s on 16 vCPUs (Intel Xeon).", "r²SCAN single point with electric field gradients (11 atoms, 384 k-points): 18 s on 4 vCPUs (Intel Xeon).", "r²SCAN single point (11 atoms, 384 k-points): 40 s on 4 vCPUs (Intel Xeon).", "Together these used 6.5 vCPU-minutes."]}}